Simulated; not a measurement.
{"film": "amorphous In–Ga–Zn oxide (In:Ga:Zn = 5:1:3)", "defect": "an oxygen vacancy", "series": "Oxygen vacancies in amorphous In–Ga–Zn oxide (In:Ga:Zn = 5:1:3), from site to site", "method": "Plane-wave PAW DFT in our DFT code, at the one k-point (¼, ¼, ¼) and at the film's own fixed lattice. r²SCAN found the structures, with the middle of a smooth cutoff at 330 eV in the searches and then at 540 eV. HSE06, DD-PBE0 and HISS are single points at those structures, at 510 eV. DD-PBE0 has 1/ε∞ = 0.255 of exact exchange, by the film's calculated ε∞, and HISS is a double range-separated hybrid. An even number of electrons was relaxed without spin, and then tested for a lower magnetic state in r²SCAN, but in the hybrids only at saddles with a narrow gap. \"HSE06, relaxed\" is no single point, but has each structure converged again in HSE06. At each charge DFT relaxed starting structures about the site, and for a full shell that stayed there a learned potential proposed more. The lowest form at the site was taken, which needn't be the lowest in the cell. Where hops were searched, it then settled, step by step, into any lower minimum that it reaches with its electrons kept, either over less than 0.2 eV or, if that minimum is no hop away, by a way no higher than its lowest hop. Values are for the settled form unless they say otherwise. A vacancy lies at that O site of the perfect film which is left over when all O are matched to those by the least movement, so it can move while trapped electrons stay on some of the same metals. An ionised one often settles at another site, and its main level then includes that move. Annealing, which wasn't done, would let an ionised one find lower sites and the glass close up further about it, and so raise its levels. A formation energy has the Fermi level at the conduction edge, counts O from ½O₂ and H from ½H₂ at rest, and has Kumagai and Oba's correction for a charge's images. A level (q/q′) is the Fermi level at which those charges tie. Levels are counted from the same method's conduction edge in the perfect cell, with its atoms at rest, so a negative one is in the gap and a positive one in the band. That edge is at Γ, from a 2×2×2 mesh. Electrons that spread over more than a quarter of the atoms are the band's, and give no value. Atoms' shares and charges, lengths and harmonic wavenumbers are r²SCAN's. A free energy adds the ideal gas and three modes for each atom that comes or goes, and no other change in the film's vibrations or edges. To see whether the glass itself had relaxed, each full shell's form was undone, with any missing O put back in the best of up to 25 holes. A form one hop away wasn't, and may include such a gain. It's the end of one of the lowest few hops, and others may end lower. In, Ga and Zn count as bonded to O within 2.65, 2.35 and 2.5 Å, and to H within 2.45, 2.2 and 2.25. A bond to O is broken or made if it passes that by 0.15 Å on both sides. Coordinates are in Å from the O, the vacant site, the H or the middle of two H.", "film's_making": "The film is modelled by 6 cubic, periodic and stoichiometric cells of 168 atoms, with no surface and no hydrogen of their own. A learned potential cooled each from a melt, at 10 K/ps from 1,900 to 700 K, at no pressure. 2 more of this film's cells were dropped for beginning to crystallise. r²SCAN relaxed the cells to zero pressure, though a cube keeps a shear stress of about 1 GPa, and aged them: it put a vacancy (neutral, and +2) or a proton at each O, or a hydride beside each metal atom, relaxed, undid that and relaxed again, and kept any form that was over 0.04 eV lower with no O–O or metal–metal bond. A wider search can still find lower ones. A sputtered or ALD film isn't made so, and its structure may differ.", "known_errors": "At 34 sites r²SCAN's search was repeated with twice the effort and another seed. Of their 60 forms, 49 kept their energy within 0.05 eV. Seven came out lower, by up to 0.4 eV (about 30% of r²SCAN's gap), and four higher, by up to 0.75. Forms in five compositions were relaxed again in cells eight times as large, in r²SCAN at the lower cutoff and with no new search. Some bare vacancies then gave their electrons to the band, and fell by 0.4 to 1.5 eV (30% of r²SCAN's gap or more), so the small cell can hold forms that a film wouldn't. They were all three neutral ones whose filled level lay within 0.3 eV of the conduction edge, three of 13 from there to 0.7, and seven of nine at +1 within 0.6, but none of 13 deeper forms. With electrons kept at the defect, 39 levels moved by 0.05 eV (root mean square; 4% of that gap), and 81 formation energies by 0.06, but 20 others, in which more than five atoms move over 0.5 Å, by 0.18 (15%). At the same structures, 16 r²SCAN levels differed in VASP by 0.04 eV, and 40 formation energies by 0.07 (root mean squares; 3 and 5% of the gap). From each method's conduction edge, 29 levels lay on average 0.57 eV higher in r²SCAN than in the RPA with G₀W₀'s edge, and 0.40 higher in HSE06 (19 and 14% of G₀W₀'s gap). DD-PBE0's and HISS's differed from the RPA's by 2 and 5% of it (root mean squares), though their gaps are 17% wider. Where the ionised vacancy barely stays at its site, how far it settles depends on the search. ", "lab_check": "We found no measured thermodynamic level or formation energy of this defect in an amorphous film, so those and their trends with composition are unchecked. In crystalline ZnO, each method makes the vacancy deep, with no stable +1 charge, as is observed. Its filled level's depth there was 32% (1.0 eV) less than its absorption peak's energy in HSE06, which misses our bar of 0.8 eV, and 9 to 11% less in DD-PBE0 and HISS. With no bar set, 53 neutral vacancies' filled levels in amorphous InGaZnO₄ were compared with the mean optical depths of states in two sorts of transistor, which were put down to vacancies only by comparison with DFT. On average HSE06's were 17 and 31% too shallow, DD-PBE0's 36 and 13% too deep, and HISS's within 15%. HSE06's gap of amorphous InGaZnO₄ is 21% under measured ones, and DD-PBE0's and HISS's are 8 to 9% over.", "cell": {"atoms": "In40 Ga8 Zn24 O96", "side_Å": 12.89, "film's_density_g/cm³": 6.31}, "site": "cell 6, site 122 (In2Zn2), an O that was chosen at random, apart from its cell's others", "that_O_in_the_perfect_film": {"its_metals_(and_how_many_O_each_has)": "Zn at 1.90 Å (4 O), Zn at 2.10 Å (4 O), In at 2.11 Å (6 O), In at 2.15 Å (6 O)", "Bader_charge_e": -1.28, "electron's_potential_energy_over_the_mean_at_O_eV": -0.27, "atoms_within_3.5_Å_xyz": "O 0.00 0.00 0.00; Zn 1.34 -0.65 1.19; Zn -1.48 0.87 1.20; In 0.67 1.09 -1.67; In -1.27 -1.44 -0.96; O -1.09 2.32 -1.05; O -2.82 -0.10 -0.03; O -1.45 0.08 -2.56; O -0.90 -2.79 0.67; O 1.74 0.95 2.33; O 3.00 -0.70 0.13; O 0.49 -2.55 -1.78; O -1.51 -0.20 2.84; O 2.34 2.13 -0.78; O 1.23 -1.85 2.65; Zn 3.12 1.26 0.88"}, "cell's_gap_eV": {"r²SCAN": 1.07, "HSE06": 2.14, "DD-PBE0": 2.88, "HISS": 3.07, "HSE06, relaxed": 2.16}, "calculated_static_permittivity_in_the_correction": 14.3, "charges": [{"charge": "+2", "starting_structures": "30, of which 6 went to another place or bonding", "has_settled_at_another_O_site": {"its_metals_(and_how_many_O_each_has)": "Zn at 1.97 Å (4 O), Zn at 2.10 Å (5 O), In at 2.10 Å (6 O), In at 2.15 Å (5 O)", "Bader_charge_e": -1.29, "electron's_potential_energy_over_the_mean_at_O_eV": 0.0}, "from_the_chosen_site_Å": 3.08, "film's_change": {"furthest_move": "O by 2.18 Å", "move_over_0.5_Å": "4 O, 3 Zn and 1 In", "bonds_broken": "2 In–O and 2 Zn–O", "bonds_made": "3 In–O and 4 Zn–O"}, "atoms_within_3.5_Å_xyz": "In -0.54 -1.27 -1.53; O -2.12 0.16 -0.52; Zn 0.03 2.10 0.77; O 1.60 1.15 1.44; O 1.68 -1.31 -1.33; In 2.49 -0.47 0.34; Zn -2.37 0.44 1.33; O -0.56 -2.82 0.07; O -0.43 0.62 -2.79; O -0.56 2.80 -0.95; O -1.28 1.79 2.20; O -1.86 -1.06 2.49; In -2.19 1.76 -1.90; Zn -0.97 -2.67 1.97", "formation_energy_eV": {"r²SCAN": 2.42, "HSE06": 2.53, "DD-PBE0": 3.19, "HISS": 3.65, "HSE06, relaxed": 2.59}, "of_which_the_images'_correction_in_r²SCAN_eV": 0.34, "a_lower_form_one_hop_away": {"hop": "the vacancy moves", "barrier_in_r²SCAN_eV": 1.09, "formation_energy_eV": {"r²SCAN": 2.35, "HSE06": 2.44, "DD-PBE0": 3.1, "HISS": 3.49, "HSE06, relaxed": 2.48}}, "formation_energy_at_the_chosen_site,_before_it_settles_eV": {"r²SCAN": 3.16, "HSE06": 3.22, "DD-PBE0": 3.88, "HISS": 4.25, "HSE06, relaxed": 3.28}}, {"charge": "+1", "starting_structures": "6, of which 1 gave electrons to the conduction band", "trapped_electrons": {"of_the_highest_filled_level": "Zn with 3 O has 18% (and gains 0.26 e), In with 5 O has 14% (and gains 0.27 e), In with 5 O has 6% (and gains 0.14 e)", "closest_of_those_metals": "Zn–In at 3.23 Å, against 3.41 in the perfect film"}, "film's_change": {"furthest_move": "Zn by 0.76 Å", "move_over_0.5_Å": "2 Zn and 1 O", "bonds_broken": "1 Zn–O", "bonds_made": "1 Zn–O"}, "trapped_electrons'_Kohn–Sham_level_eV": {"r²SCAN": -0.47, "HSE06": -0.96, "DD-PBE0": -1.65, "HISS": -1.52}, "formation_energy_eV": {"r²SCAN": 3.63, "HSE06": 3.62, "DD-PBE0": 3.97, "HISS": 4.46}, "of_which_the_images'_correction_in_r²SCAN_eV": 0.08}, {"charge": "0", "starting_structures": "34, of which 4 gave electrons to the conduction band", "trapped_electrons": {"of_the_highest_filled_level": "Zn with 3 O has 16% (and gains 0.41 e), In with 4 O has 14% (and gains 0.53 e), In with 5 O has 7% (and gains 0.23 e)", "closest_of_those_metals": "Zn–In at 2.80 Å, against 3.41 in the perfect film"}, "film's_change": {"furthest_move": "Zn by 0.77 Å", "move_over_0.5_Å": "2 Zn", "bonds_broken": "1 Zn–O", "bonds_made": "2 Zn–O"}, "atoms_within_3.5_Å_xyz": "Zn 1.08 -0.50 0.87; In 0.76 0.94 -1.52; In -1.18 -1.36 -0.97; O -1.03 2.24 -0.97; O -2.79 -0.07 0.04; O 1.59 0.96 2.15; Zn -2.14 1.13 1.53; O -0.94 -2.75 0.62; O -1.58 0.08 -2.56; O 2.98 -0.71 0.13; O 1.12 -1.74 2.38; O 0.52 -2.57 -1.83; O -1.48 -0.11 2.85; O 2.40 2.15 -0.81; Zn 3.11 1.24 0.86; Zn -2.81 1.40 -1.53", "trapped_electrons'_Kohn–Sham_level_eV": {"r²SCAN": -0.58, "HSE06": -1.15, "DD-PBE0": -1.84, "HISS": -1.7}, "formation_energy_eV": {"r²SCAN": 3.38, "HSE06": 3.13, "DD-PBE0": 3.16, "HISS": 3.59}}], "level_(+2/0)_from_the_conduction_edge_eV": {"r²SCAN": 0.48, "HSE06": 0.3, "DD-PBE0": -0.02, "HISS": -0.03}, "that_level_with_the_lower_forms_one_hop_away_eV": {"r²SCAN": 0.52, "HSE06": 0.35, "DD-PBE0": 0.03, "HISS": 0.05}, "stable_charge_at_the_conduction_edge,_before_any_hop": {"r²SCAN": "+2", "HSE06": "+2", "DD-PBE0": "0", "HISS": "0"}, "those_methods_agree_on_it": false, "levels_with_every_charge_at_the_chosen_site_eV": {"(+2/0)": {"r²SCAN": 0.11, "HSE06": -0.04, "DD-PBE0": -0.36, "HISS": -0.33}, "(+2/+1)": {"r²SCAN": 0.48, "HSE06": 0.41, "DD-PBE0": 0.1, "HISS": 0.21}, "(+1/0)": {"r²SCAN": -0.25, "HSE06": -0.49, "DD-PBE0": -0.82, "HISS": -0.87}}, "correlation_energy_U_there,_the_second_electron's_level_less_the_first's_eV": {"r²SCAN": -0.73, "HSE06": -0.9, "DD-PBE0": -0.91, "HISS": -1.07}, "notes": ["At charge +1, in r²SCAN, the highest filled level lies over the conduction edge or within 0.6 eV of it, so in a larger cell the band may take its electrons.", "At charge +1, relaxing in HSE06 led to another structure, with a move of 0.6 Å, so that has no value.", "At charge 0, relaxing in HSE06 led to another structure, with a move of 0.6 Å, so that has no value.", "In DD-PBE0 and HISS, the other charge is the stable one after that hop."], "note_on_the_runs": "A run of rough relaxations has up to four, with the time of all and the steps of the longest.", "run_times": ["rough r²SCAN relaxations of a search, in our DFT code, 42 runs (167 to 168 atoms): 57 to 776 s each on 8 vCPUs (AMD EPYC, Intel Xeon).", "relaxations with a learned potential, and not DFT, 2 runs (167 atoms): 7 s each on one shared H100.", "r²SCAN relaxation and single point, in our DFT code, 6 runs (167 to 168 atoms): 240 to 354 s each on 8 vCPUs (AMD EPYC).", "single points in HSE06, DD-PBE0, HISS, with the search for lower states, in our DFT code, 5 runs (167 to 168 atoms): 41 to 178 s each on one H200.", "HSE06 relaxation and single point, in our DFT code, 5 runs (167 to 168 atoms): 20 to 60 s each on one H200.", "rough r²SCAN relaxations of a search, in our DFT code, 3 runs (167 atoms): 190 to 255 s each on 4 vCPUs (AMD EPYC).", "the molecule O₂ in each method, in our DFT code (2 atoms): 43 s on one H200.", "r²SCAN force constants by finite differences, in our DFT code (168 atoms): 279 s on 8 vCPUs (AMD EPYC).", "single points in r²SCAN, HSE06, DD-PBE0, HISS, with the search for lower states, in our DFT code (168 atoms): 125 s on one H200.", "single points in HSE06, with the search for lower states, in our DFT code (168 atoms): 42 s on one H200."]}